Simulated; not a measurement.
{"title": "Al (adatom) + Si (top layer) → Al (top layer) + Si (adatom), on Si(001)-2×1, strained by +3.0% in its plane, with its path", "sort": "an adatom's exchange into the top layer", "process": "epitaxy on Si from the vapour, or its doping, pretreatment or contamination", "equation": "Al (adatom) + Si (top layer) → Al (top layer) + Si (adatom)", "surface": "Si(001)-2×1, strained by +3.0% in its plane: rows of dimers, eight to a cell. It is clean. Before the step it holds one adatom, in the lowest place that was found outside the top layer. The displaced atom ends wherever the lowest path that was found leaves it, which needn't be its own lowest place.", "series": [{"series": "an adatom's exchange into the top layer, as the dopant changes (crystal: Si; face: (001)-2×1; cover: none; strain: strained by +3.0% in its plane)", "what_changes": "the dopant", "here": "Al"}, {"series": "an adatom's exchange into the top layer, as the strain changes (dopant: Al; crystal: Si; face: (001)-2×1; cover: none)", "what_changes": "the strain", "here": "strained by +3.0% in its plane"}], "method": {"slab": "The slab has 7 atomic layers, and was built, before its strain, at the bulk's r²SCAN+rVV10 lattice constants. Its lowest two layers are held, as is the underside's ending of H. The top's reconstruction and cover were chosen, and weren't tested against others. For this record DFT relaxed all but the 64 held atoms of the slab's 145 (AlSi₁₁₂H₃₂), in a periodic cell of 15.84 by 15.84 Å at 90° (2.51 nm²) that is 22.5 Å high.", "dft": "Plane-wave PAW DFT in our DFT code, with a cutoff of 510 eV (around which the plane waves fade out), the single k-point (0.25, 0.25), Gaussian smearing of 0.02 eV and a dipole correction. Structures were converged on r²SCAN+rVV10's own forces, to 0.03 eV/Å unless a doubt says otherwise, by our optimiser, in which a learned potential only chooses the next point. Each energy is then a single point with a search for lower electronic states, magnetic ones included. The values in HSE06-D3(BJ), rev-vdW-DF2 and RPBE are such single points on r²SCAN+rVV10's structures, and not those methods' own minima or saddles. RPBE has no dispersion term, so can put a state that dispersion binds, as it does a large adsorbed molecule, far too high.", "search": "Paths were searched with the potential PET-MAD (PET-MAD-S 1.6, learned from r²SCAN without spin), with D3(BJ) added. It relaxed 32 chains of images to 8 given ends, and found 32 paths, repeats included. 4 of the lowest paths were then tried in DFT. The record gives one that runs downhill from the gas if there is one, and otherwise the lowest, preferring those without side reactions. Each saddle has a negative curvature in DFT, and was followed down on both sides. A lower path, or another reaction altogether, may exist.", "zero_point_terms": "They are harmonic, from the vibrations of 6 atoms at and around the reacting bonds, with all the others held. Each is for r²SCAN+rVV10's own states, and needn't suit a method whose value is between others."}, "known_errors": ["This sort of step hasn't been checked against measurements. Where 17 of our saddles' energies from the gas were set against experiments, mostly for small molecules on silicon and metals, r²SCAN+rVV10 was off by 0.38 eV on average (70% of their mean size), and too low in 16. On the same structures the error was 0.30 eV (55%) in rev-vdW-DF2, 0.28 eV (51%) in RPBE.", "In 94 random steps of this kind, a second search with two to four times the tries found a path more than 0.1 eV lower, or one with no barrier, in 6, where barriers averaged 1.0 eV. Six slower ones hadn't ended, and neither search can find a mechanism that wasn't among its routes.", "On our structures, mostly of non-metals, VASP's single points repeated 133 of r²SCAN+rVV10's barriers to 0.008 eV on average (1% of their mean size), and 159 reaction energies to 0.012 eV (1%). A finer k-mesh moved such values by under 0.01 eV on average (under 1%), and by 0.17 eV at most.", "Energies are electronic ones, extrapolated to no smearing, with no zero-point, thermal or entropy terms and no spin–orbit coupling. They hold for this slab and coverage, and the slab's size wasn't varied for this case."], "doubts": ["Some of these results are doubtful; see the notes after them."], "reacting_bonds": {"site_and_mechanism": "the Al adatom takes a top Si atom's place, and pushes it out onto the surface"}, "outcome": "Two saddles were found on the path.", "values": [{"quantity": "barrier", "definition": "The energy of saddle 2 less that of the surface before the step. It's the path's largest rise from a minimum to a later saddle.", "eV": {"r²SCAN+rVV10": 1.07, "HSE06-D3(BJ)": 0.81, "rev-vdW-DF2": 0.85, "RPBE": 0.91}, "agreement": "The slab's 3 methods with dispersion span 0.26 eV, or 24% of r²SCAN+rVV10's value.", "zero_point_term_to_add_eV": {"r²SCAN+rVV10": -0.02}}, {"quantity": "reverse barrier", "definition": "The energy of saddle 2 less that of the path's end. It's the largest such rise on the way back from the path's end.", "eV": {"r²SCAN+rVV10": 1.01, "HSE06-D3(BJ)": 0.77, "rev-vdW-DF2": 0.36, "RPBE": 0.49}, "agreement": "The slab's 3 methods with dispersion span 0.65 eV, or 64% of r²SCAN+rVV10's value.", "zero_point_term_to_add_eV": {"r²SCAN+rVV10": -0.03}}, {"quantity": "reaction energy", "definition": "The energy of the path's end less that of the surface before the step. It's negative where the step releases energy. The product is the minimum in which this path ends, and may not be the lowest.", "eV": {"r²SCAN+rVV10": 0.06, "HSE06-D3(BJ)": 0.04, "rev-vdW-DF2": 0.49, "RPBE": 0.42}, "agreement": "The slab's 3 methods with dispersion agree on the sign, and span 0.45 eV. RPBE, without dispersion, has the same sign as r²SCAN+rVV10.", "zero_point_term_to_add_eV": {"r²SCAN+rVV10": 0.01}}, {"quantity": "reaction energy to the lowest product found", "definition": "The same equation's energy, to the lowest product found, which DFT relaxed from a like state that this or another case had reached on the same face. This case's series take this value. In it Si11 is bonded to Si7, Si3 and Si19; Al145 is bonded to Si23, Si27 and Si12.", "eV": {"r²SCAN+rVV10": -0.29, "HSE06-D3(BJ)": -0.34, "rev-vdW-DF2": -0.01, "RPBE": -0.04}, "agreement": "The slab's 3 methods with dispersion agree on the sign, and span 0.33 eV, or 114% of r²SCAN+rVV10's value. RPBE, without dispersion, has the same sign as r²SCAN+rVV10."}], "rate_constants": {"about": "log₁₀ of rates in s⁻¹ over one saddle at one site, by harmonic transition-state theory. Each takes its method's energies, and r²SCAN+rVV10's quantum vibrations of the atoms that the zero-point terms cover, with those under 50 cm⁻¹ raised to that. The spread is that of the methods with dispersion. It isn't the whole error, since tunnelling, other paths, anharmonic motion and the other atoms' entropy are left out. None is given where a barrier is too low for the theory, or from a molecule that the method binds by under 3kT. They haven't been checked against measurements, and aren't rates of growth or etching.", "tables": [{"of": "From the surface before the step over saddle 2.", "rates": [{"celsius": 400, "log10_per_second": {"r²SCAN+rVV10": 5.0, "HSE06-D3(BJ)": 6.9, "rev-vdW-DF2": 6.7, "RPBE": 6.2}, "spread_in_decades": 1.9}, {"celsius": 600, "log10_per_second": {"r²SCAN+rVV10": 6.8, "HSE06-D3(BJ)": 8.3, "rev-vdW-DF2": 8.1, "RPBE": 7.7}, "spread_in_decades": 1.5}, {"celsius": 800, "log10_per_second": {"r²SCAN+rVV10": 8.0, "HSE06-D3(BJ)": 9.2, "rev-vdW-DF2": 9.0, "RPBE": 8.7}, "spread_in_decades": 1.2}, {"celsius": 1000, "log10_per_second": {"r²SCAN+rVV10": 8.8, "HSE06-D3(BJ)": 9.8, "rev-vdW-DF2": 9.6, "RPBE": 9.4}, "spread_in_decades": 1.0}]}, {"of": "Backwards from the path's end over saddle 2.", "rates": [{"celsius": 400, "log10_per_second": {"r²SCAN+rVV10": 5.7, "HSE06-D3(BJ)": 7.5, "rev-vdW-DF2": 10.5, "RPBE": 9.6}, "spread_in_decades": 4.8}, {"celsius": 600, "log10_per_second": {"r²SCAN+rVV10": 7.4, "HSE06-D3(BJ)": 8.8, "rev-vdW-DF2": 11.2, "RPBE": 10.4}, "spread_in_decades": 3.8}, {"celsius": 800, "log10_per_second": {"r²SCAN+rVV10": 8.5, "HSE06-D3(BJ)": 9.6, "rev-vdW-DF2": 11.5, "RPBE": 10.9}, "spread_in_decades": 3.0}, {"celsius": 1000, "log10_per_second": {"r²SCAN+rVV10": 9.2, "HSE06-D3(BJ)": 10.2, "rev-vdW-DF2": 11.8, "RPBE": 11.3}, "spread_in_decades": 2.6}]}]}, "notes": ["Where two minima follow each other on the path, the saddle between them wasn't located. They can differ in conformation or in bonding.", "HSE06-D3(BJ)'s values are less sure, since the program warned of the surface before the step, saddle 1, saddle 2 and the path's end (dispersion reference change).", "RPBE's values are less sure, since the program warned of the path's end (unconfirmed state)."], "states": {"about": "All of these are r²SCAN+rVV10's, unless a key names another method. An atom's number is its place in the cell, and a bonded neighbour is any atom within about 1.3 times the sum of the covalent radii, which at a saddle can be a mere contact. Energies count from the surface before the step, with any arriving gas far away. An imaginary wavenumber is from DFT's curvature along a direction that the optimiser's model gave, so its size is a lower limit. Bader's charges are left out where their basins were doubtful, and on a slab with covalent bonds between like atoms, where their signs can mislead. Löwdin's are on another scale, and are too positive by the electrons that their orbitals miss, as their mean shows. Atoms' moments are Hirshfeld's. A slab's gap and edges are those of the whole thin slab at its k-points, surface states and underside included, so they aren't the material's own. Those points omit Γ, so they can overstate even the slab's gap, and serve only to compare states. The dipole is the whole cell's, and is positive where its positive end is on top.", "in_order": [{"state": "the surface before the step", "is": "a minimum", "energy_eV": 0.0, "bonded_neighbours_Å": {"Si7": "Si23 2.34, Si19 2.36, Si8 2.52, Al145 2.41", "Al145": "Si7 2.41, Si11 2.61, Si8 2.63"}, "loewdin_charges_e": {"Si7": -0.04, "Al145": 0.27, "mean of all atoms": 0.04}, "moments_muB": {"cell": 1.0, "Si12": 0.49, "Si6": 0.43, "Si5": -0.32, "Si15": 0.25}, "gap_eV": {"r²SCAN+rVV10": 0.41, "HSE06-D3(BJ)": 0.65}, "band_edges_from_the_vacuum_eV": {"r²SCAN+rVV10": {"highest_filled": -4.95, "lowest_empty": -4.54}, "HSE06-D3(BJ)": {"highest_filled": -5.03, "lowest_empty": -4.38}}, "dipole_e_Å": -0.04}, {"state": "the path's start", "is": "a minimum", "energy_eV": 0.0}, {"state": "intermediate 1", "is": "a minimum", "energy_eV": 0.0}, {"state": "saddle 1", "is": "a saddle", "energy_eV": 0.84, "imaginary_wavenumber_per_cm": 69, "bonded_neighbours_Å": {"Si7": "Al145 2.37, Si19 2.41, Si23 2.44", "Al145": "Si7 2.37, Si8 2.47, Si23 2.73, Si11 3.00"}, "loewdin_charges_e": {"Si7": -0.18, "Al145": 0.34, "mean of all atoms": 0.04}, "moments_muB": {"cell": -1.0, "Si8": -0.47, "Si6": 0.42, "Si3": -0.41, "Si4": 0.32}, "gap_eV": {"r²SCAN+rVV10": 0.39, "HSE06-D3(BJ)": 0.61}, "dipole_e_Å": -0.09, "other_bonds_since_the_reactants": "Si7–Si8 parted"}, {"state": "intermediate 2", "is": "a minimum", "energy_eV": 0.47, "other_bonds_since_the_reactants": "Si7–Si8 and Si11–Al145 parted"}, {"state": "saddle 2", "is": "a saddle", "energy_eV": 1.07, "imaginary_wavenumber_per_cm": 133, "bonded_neighbours_Å": {"Si7": "Al145 2.35, Si23 2.36", "Al145": "Si7 2.35, Si8 2.42, Si19 2.62, Si23 2.94"}, "loewdin_charges_e": {"Si7": -0.02, "Al145": 0.25, "mean of all atoms": 0.04}, "moments_muB": {"cell": 1.0, "Si6": 0.43, "Si4": 0.3, "Si5": -0.29}, "gap_eV": {"r²SCAN+rVV10": 0.27, "HSE06-D3(BJ)": 0.44}, "dipole_e_Å": -0.23, "other_bonds_since_the_reactants": "Si19–Al145 formed, and Si7–Si8, Si7–Si19 and Si11–Al145 parted"}, {"state": "the path's end", "is": "a minimum", "energy_eV": 0.06, "bonded_neighbours_Å": {"Si7": "Si11 2.34, Si23 2.47, Al145 2.49", "Al145": "Si19 2.47, Si7 2.49, Si8 2.49, Si23 2.55"}, "loewdin_charges_e": {"Si7": 0.03, "Al145": 0.2, "mean of all atoms": 0.04}, "moments_muB": {"cell": 1.0, "Si8": 0.6, "Si7": 0.52, "Si12": -0.5, "Si15": -0.44}, "gap_eV": {"r²SCAN+rVV10": 0.42, "HSE06-D3(BJ)": 0.65}, "dipole_e_Å": -0.1, "other_bonds_since_the_reactants": "Si7–Si11, Si19–Al145 and Si23–Al145 formed, and Si7–Si8, Si7–Si19 and Si11–Al145 parted"}]}, "structures": {"about": "Positions in Å of the reacting groups and the atoms that hold them, with the vacuum along +z. The slab is periodic in its plane, so two bonded atoms may be printed a cell apart. The minima and saddles are r²SCAN+rVV10's.", "the path's start": "Si7 8.55 3.94 14.62; Si8 11.04 4.16 14.92; Si11 8.83 7.70 14.80; Si19 8.00 1.88 13.61; Si23 8.05 5.90 13.42; Al145 9.26 5.57 16.24", "saddle 1": "Si7 7.29 4.03 14.99; Si8 11.69 4.08 15.03; Si11 8.73 7.69 14.85; Si19 7.96 2.13 13.69; Si23 7.96 5.85 13.52; Al145 9.42 4.86 15.60", "saddle 2": "Si7 7.27 4.84 15.51; Si8 11.81 3.90 15.16; Si11 8.59 7.87 14.96; Si19 8.00 2.16 13.73; Si23 7.94 6.02 13.58; Al145 9.39 3.93 15.05", "the path's end": "Si7 7.83 6.09 15.89; Si8 11.30 3.98 14.82; Si11 8.74 7.90 14.72; Si19 7.98 2.03 13.68; Si23 7.98 6.07 13.43; Al145 8.81 4.08 14.80"}, "notes_on_the_results": {"doubts": ["In at least one state a bare dimer is flat, with opposed spins, where the clean face's are buckled. ", "The program warned of the lowest product in HSE06-D3(BJ) (dispersion reference change).", "The program warned of the electronic state or energy of intermediate 1 (changed order).", "The program warned of the electronic state or energy of saddle 1 (changed order, unconfirmed state).", "The program warned of the electronic state or energy of intermediate 2 (changed order, unconfirmed state).", "The program warned of the electronic state or energy of the path's end (changed order)."]}, "run_times": ["relaxations with the learned potential PET-MAD and D3(BJ), 5 runs (145 atoms): 83 to 276 s each on 8 vCPUs (AMD EPYC, Intel Xeon).", "r²SCAN+rVV10 relaxation in our DFT code, with the learned potential PET-MAD choosing the steps, 8 runs (145 atoms): 152 to 1,938 s each on 16 vCPUs (AMD EPYC).", "r²SCAN+rVV10 single point in our DFT code, with a search for lower electronic states, 14 runs (145 atoms): 345 to 1,120 s each on 16 vCPUs (AMD EPYC).", "search for the step's paths with the learned potential PET-MAD and D3(BJ) (145 atoms): 2,655 s on 16 vCPUs (Intel Xeon).", "r²SCAN+rVV10 search for saddles and their ends in our DFT code, with the learned potential PET-MAD choosing the steps (145 atoms): 32,952 s on 16 vCPUs (AMD EPYC).", "rev-vdW-DF2 single point in our DFT code, with a search for lower electronic states, 2 runs (145 atoms): 440 to 471 s each on 16 vCPUs (AMD EPYC).", "RPBE single point in our DFT code, with a search for lower electronic states, 2 runs (145 atoms): 200 to 255 s each on 16 vCPUs (AMD EPYC).", "HSE06-D3(BJ) single point in our DFT code, with a search for lower electronic states (145 atoms): 29 s on one H100.", "HSE06-D3(BJ) single point in our DFT code, with a search for lower electronic states (145 atoms): 24 s on one H200.", "rev-vdW-DF2 single points on 3 structures in our DFT code, with a search for lower electronic states (145 atoms): 1,079 s on 16 vCPUs (AMD EPYC).", "RPBE single points on 3 structures in our DFT code, with a search for lower electronic states (145 atoms): 923 s on 16 vCPUs (AMD EPYC).", "HSE06-D3(BJ) single points on 3 structures in our DFT code, with a search for lower electronic states (145 atoms): 74 s on one H200.", "r²SCAN+rVV10 force constants by finite differences in our DFT code, 4 runs (145 atoms): 1,399 to 2,717 s each on 16 vCPUs (AMD EPYC, Intel Xeon)."]}